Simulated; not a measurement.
{"formula": "CrRh6Ir2", "space_group": "C2/m", "property": "Bader charges", "method": {"name": "r²SCAN, with Bader's analysis of the density", "program": "our DFT code", "known_error": "In our tests on over 100 crystals, our DFT code's and VASP's mean charges of an element differed by 0.01 e in the median, and by about 0.3 e at most, in perchlorates, where our DFT code's match a calculation with all the electrons."}, "notes": ["Sites are numbered by element in the order of the structure's list, and are given only where an element's atoms differ by 0.05 e or more.", "A Bader charge is not an oxidation state: in a salt it's usually smaller, and in an alloy it also counts how the atoms share the space.", "Our own script averages the atoms' charges, and gives any maximum of the density on a bond between two like atoms of a non-metal or metalloid to those atoms.", "Electrons between the atoms, as in an electride, count as an atom's unless the density has a maximum there.", "The values leave out spin–orbit coupling.", "The remaining notes are on the crystal's structure and ground state.", "r²SCAN puts the magnetic metals Cr, Fe and Co too low in energy beside many of their compounds, so one that has been made can seem unstable, most of all where that element is among its competing phases.", "r²SCAN can give a metal moments that are too large, or that the real one lacks, and can choose the wrong order."], "values": {"mean_charges_e": {"Cr": 1.06, "Rh": -0.07, "Ir": -0.33}, "charges_of_unlike_sites_e": {"Rh1": -0.05, "Rh2": -0.17, "Rh3": 0.02}, "mean_basin_volumes_Å3": {"Cr": 9.2, "Rh": 13.8, "Ir": 15.8}}, "structure": {"cell": {"a": 8.503, "b": 3.799, "c": 8.063, "beta": 108.46}, "sites": [["Cr", "2a", 0, 0, 0], ["Rh", "4i", 0.0007, 0, 0.6737], ["Rh", "4i", 0.3333, 0, 0.1076], ["Rh", "4i", 0.3345, 0, 0.4469], ["Ir", "4i", 0.3337, 0, 0.778]], "relaxed_in": "r²SCAN", "starting_structure": "a calculated one from the Alexandria database"}, "ground_state": {"method": "r²SCAN", "program": "our DFT code", "energy_above_hull_meV_per_atom": 24, "magnetic_order": "antiferromagnetic"}, "run_times": {"this_property": ["Our DFT code, r²SCAN single point with Bader charges (18 atoms, 384 k-points, spin-polarised): 3.1 min on 16 vCPUs (Intel Xeon)."]}}